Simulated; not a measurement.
{"formula": "Cd3ZnTe4", "space_group": "P-43m", "property": "point defect", "of": {"defect": "F on Te's site"}, "method": {"name": "HSE06 supercell at one k-point, with the atoms relaxed from where r²SCAN+rVV10 left them after a search in PBEsol, and corrected for its size, with r²SCAN+rVV10's changes of energy in a larger supercell of 96 atoms", "program": "VASP 6.6.1, with our DFT code for the band gap and the permittivities, and pydefect 0.10.1 for the correction", "known_error": "Twenty donors' levels were 0.13 eV from measured ones on average, but the eight deeper than 0.1 eV were 0.3 off and the worst 1.2; those tests had no larger supercell and no relaxation in the hybrid."}, "notes": ["Charges from +1 to −3 were calculated, in a supercell of 48 atoms whose images lie 11.1 Å apart. There, at one mean-value k-point, away from Γ, VASP relaxed 20 defect structures with PBEsol, and then, with r²SCAN+rVV10, the best at each charge that the defect held. A relaxation stops, often at its first step in the second functional, once it is predicted to gain under 4 meV more in the first or 8 meV in the second, and that gain is counted. One that runs out of steps may have up to 50 meV left. The size correction (after Kumagai and Oba) uses a static permittivity of 10.5.", "Only the nearest neighbours are listed, so longer bonds may be left out.", "The remaining notes are on the crystal's structure and ground state.", "The gap in r²SCAN+rVV10 is typically 20 to 30% too narrow, by our tests.", "With spin–orbit coupling a gap in r²SCAN+rVV10 is usually too narrow, so it needn't be nearer the real one than the gap without."], "values": {"host_band_gap_eV": 1.71, "stable_charges": [1, -1], "transition_levels": [{"charges": "+1/-1", "above_valence_band_eV": 1.3, "below_conduction_band_eV": 0.41}]}, "structure": {"cell": {"a": 6.406}, "sites": [["Cd", "3c", 0, 0.5, 0.5], ["Zn", "1a", 0, 0, 0], ["Te", "4e", 0.2393, 0.2393, 0.2393]], "relaxed_in": "r²SCAN+rVV10", "starting_structure": "an ordered model of a disordered alloy, made by putting other elements into a structure from the Materials Project or the Crystallography Open Database and relaxing it with the learned potential PET-OMat"}, "ground_state": {"method": "r²SCAN+rVV10", "program": "our DFT code", "energy_above_hull_meV_per_atom": 8, "magnetic_order": "none"}, "notes_on_the_results": {"notes": ["VASP then relaxed the perfect cell and six of the defect's structures in HSE06, on the same lattice but without dispersion forces. The perfect cell's atoms moved by up to 0.01 Å, which gained 0.01 eV, and the defect's structures were given the same moves beforehand. The valence-band top is the perfect cell's highest level, moved by r²SCAN's step from its k-point to the true top, and the gap of 1.7 eV is HSE06's by our DFT code. These values leave out spin–orbit coupling, which narrows the ground state's gap by 0.26 eV.", "With r²SCAN+rVV10, VASP also relaxed the states that are stable or nearly so in a larger supercell, of 96 atoms whose images lie 15.7 Å apart, and corrected them likewise. That changed their energies by +0.01 eV at +1, −0.01 eV at 0 and −0.08 eV at −1. HSE06 wasn't run in that cell, and its energies at those charges are given the same changes.", "As the Fermi level rises through the gap, the defect's charge goes from +1 to −1. (+1/−1) lies 1.30 eV above the valence-band top and 0.41 eV below the conduction-band bottom. It takes more than one electron at once (negative U), and there the charge 0 lies 0.40 eV higher by a hydrogen-like estimate.", "Counting from the valence-band top, the study from r²SCAN+rVV10's energies, in the same gap, has (+1/−1) at 1.08 eV.", "At a charge of +1, it has 3 Cd at 2.38 to 2.40 Å, where Te had 1 Zn at 2.66 Å and 3 Cd at 2.81 Å (of which 1 Zn is now 4.22 Å away), and lies 0.9 Å off the site. At a charge of −1, it has 1 Zn at 1.96 Å and 3 Cd at 2.32 to 3.01 Å, where Te had 1 Zn at 2.66 Å and 3 Cd at 2.81 Å, and lies 1.2 Å off the site, and 2 Cd atoms have moved 0.9 Å towards the defect's site.", "The defect's own relaxation in HSE06 gained 0.00 eV at +1, 0.01 eV at 0, 0.00 eV at −1, 0.01 eV at −2 and 0.03 eV at −3."]}, "run_times": {"this_property": ["Our DFT code, r²SCAN single point, 2 runs (8 atoms): 6 s (32 k-points) and 8 s (128 k-points) on 4 vCPUs (AMD EPYC).", "Our DFT code, r²SCAN single point with band energies, 3 runs (8 atoms): from 8 s (32 k-points, bands at 19 k-points) to 10 s (5×5×5 k-mesh, bands at 4 k-points) on 4 vCPUs (AMD EPYC), summing to 26 s.", "Our DFT code, HSE06 single point with band energies (8 atoms, 54 k-points, bands at 1 k-point): 37 s on 16 vCPUs (AMD EPYC).", "Our DFT code, r²SCAN DFPT Γ-point phonons, permittivity and Born charges with their ground state (8 atoms, 5×5×5 k-mesh, 7×7×7 k-mesh for the density and further k-points of its own for the field's response): 77 s on 16 vCPUs (AMD EPYC).", "pydefect, finite-size charge corrections, 29 runs: 2 to 4 s each on 4 vCPUs, summing to 66 s.", "Its runs, timed or not, include those on the perfect crystal, and the semilocal search for the defect's structures."]}}